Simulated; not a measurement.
{"film": "amorphous La₂O₃", "guest": "La", "method": "Plane-wave PAW DFT in our DFT code, at Γ, in fixed periodic cells with one added atom of the guest. Many starts were proposed by a learned potential, and r²SCAN found every structure here, with a cutoff of 330 eV, coarse grids and a held total spin. Energies are single points at those structures, with a free spin and the program's search for lower electronic states, in r²SCAN, r²SCAN+rVV10 and PBEsol at 570 eV, and in HSE06 and DD-PBE0 at 510 eV. (The cutoffs are smooth, and the program's warnings quote their upper ends, 10% higher.) Another method may prefer another site, spin or path than r²SCAN's. DD-PBE0 is PBE0 with 1/ε∞ of exact exchange, here 0.24. A full shell with a wide gap was tested for a magnetic state only in r²SCAN. There is no spin–orbit coupling, and no thermal or zero-point term. A cell's highest filled and lowest empty Kohn–Sham levels are given where they lie at the guest, shifted for its images, which can put them outside the gap.", "cells": "The film is modelled by 6 periodic cells, with no surface, which were chosen from 9 for a low energy and a wide gap. First the learned potential PET-MAD-S 1.6 quenched them from the melt at a median rate of about 400 K/ps, with springs to keep hot anions from pairing. r²SCAN, in an earlier build of our DFT code, then aged each by keeping whichever of over 100 local disturbances lowered it, and r²SCAN+rVV10 relaxed it to zero stress. This record uses 1 of them. Cell 1 is left out, as its film partly crystallised during the searches. Cell 2 is left out, as its film partly crystallised during the searches.", "check_against_measurements": "We found no measured energy of solution or charge level to check these against. Ten ions' bonds in silica, two silicate glasses and As₂Se₃ were a mean of 3.7% from those in X-ray absorption, and mostly too long, which missed our mark of 3%. The measured ions have compensating charges nearby, which these lack, and six are in a glass of another composition.", "known_errors": "Cells scatter by a median 0.14 eV, and in 10 trials another seed's first search moved the stablest energy by a mean of 0.15 eV (each about 6% of a typical one), and at worst by 0.65 eV. In cells four times as large, 9 energies at charge +1 moved by a mean of 0.02 eV (about 1%), 16 at +2 by 0.10 eV (2%), and 10 at higher charges by 0.25 eV (5%), and at worst by 0.53 eV. About a tenth of charged sites have a potential that is centred away from the guest, and can be further off. VASP's r²SCAN, at the same structures, differed from 21 energies of solution by a mean of 0.04 eV (1.5%). A search twice as hard found a site over 0.1 eV lower for 16 of 81 charges, and ended that much higher for 3. Real films have rarer and deeper sites, and other defects, than a few small cells do, and their density may differ.", "film_alone": {"atoms_in_a_cell": {"La": 42, "O": 63}, "density_g_per_cm3": 6.12, "r²SCAN_permittivity_at_Γ_as_a_median_of_three_cells": {"static": 26.45, "optical": 4.24}, "gap_at_Γ_eV": {"r²SCAN": 3.68, "r²SCAN+rVV10": 3.57, "PBEsol": 3.22, "HSE06": 4.67, "DD-PBE0": 5.32}}, "definitions": "An energy of solution is that of moving one atom from its own crystal (fcc La, relaxed in each semilocal method on a dense mesh), or from the vacuum, to the lowest site found in a cell. Any electrons go to or from the middle of that method's gap. A real contact sets another Fermi level, and each eV higher adds the charge × 1 eV, so a negative energy needn't mean that the metal dissolves. A charge is the whole cell's, and needn't be the guest's oxidation state. Its images are corrected by Kumagai and Oba's scheme. Charges from 0 to +3 were tried. A learned potential relaxed over 100 starts in a cell, in its voids and its bonds, and at each charge r²SCAN relaxed the lowest few and some others. In cell 1 r²SCAN also started from low sites found there for Mo, In and Sn. In cell 3 r²SCAN also started from low sites found there for Mo and Y. The guest replaces no atom, so a slow reaction with the film could end lower. A charge has values only if r²SCAN leaves no loose electron, hole or spin in the film in at least half of the cells, though the film's own bonds may take up or give a pair of electrons. A level under 0 or over the gap lies in a band. Two of the film's atoms count as bonded up to 0.33 Å over their covalent radii's sum, unless both are Si, Ge, B or P and they share two or more N, O or C neighbours. A bond is listed as broken or made only if their distance also changes by over 0.5 Å, and a metal's contacts with metals, Si or Ge aren't listed.", "stablest_charge_at_mid-gap": {"r²SCAN": "+3", "r²SCAN+rVV10": "+3", "PBEsol": "+3", "HSE06": "+3", "DD-PBE0": "+3"}, "its_mean_energy_of_solution_eV": {"from_its_crystal": {"r²SCAN": -4.1, "r²SCAN+rVV10": -4.48, "PBEsol": -4.2}, "from_the_free_atom": {"r²SCAN": -8.03, "r²SCAN+rVV10": -8.7, "PBEsol": -8.94, "HSE06": -8.64, "DD-PBE0": -8.65}}, "references'_moments_μB": {"the_free_atom": {"r²SCAN": 3.0, "r²SCAN+rVV10": 3.0, "PBEsol": 1.0, "HSE06": 1.0, "DD-PBE0": 1.0}}, "methods_agree_on": {"the_sign_from_its_crystal": true, "the_sign_from_the_free_atom": true}, "by_charge": {"+3": {"mean_from_its_crystal_eV": {"r²SCAN": -4.1, "r²SCAN+rVV10": -4.48, "PBEsol": -4.2}, "mean_from_the_free_atom_eV": {"r²SCAN": -8.03, "r²SCAN+rVV10": -8.7, "PBEsol": -8.94, "HSE06": -8.64, "DD-PBE0": -8.65}, "r²SCAN_lowest_sites": {"cell 3": {"from_its_crystal_eV": -4.1, "charge_correction_in_that_eV": 0.62, "film's_bonds_changed": {"broken": {"La–O": 9}, "made": {"La–O": 5}}, "neighbours_Å": "O 2.36, O 2.37, O 2.45, O 2.52, O 2.52, O 2.56, O 3.11, La 3.33", "guest's_Bader_charge_e": 2.05, "cell's_moment_μB": 0, "atoms_within_3.6_Å_of_the_guest_xyz": "O -1.33 0.61 1.85; O 1.98 -0.22 1.28; O 1.67 1.47 -1.02; O -2.15 -0.98 -0.87; O 0.51 -1.18 -2.17; O -0.28 -2.28 1.14; O -1.72 2.37 -1.05; La 1.98 -2.63 -0.48; La 0.74 1.40 3.07; La -3.37 0.94 -0.07"}}}}, "charges_with_no_value": {"0": "In r²SCAN an electron lies in the film, away from the guest, in most or all of the cells.", "+1": "In r²SCAN an electron lies in the film, away from the guest, in most or all of the cells.", "+2": "In r²SCAN an electron lies in the film, away from the guest, in most or all of the cells."}, "run_times": ["the guest's starting places, by geometry alone: 10 s on 4 vCPUs (AMD EPYC).", "relaxations with a learned potential, and not DFT, 8 runs (106 atoms): 3 to 27 s each on one shared H100.", "relaxations at each charge, in r²SCAN at the searches' cutoff, in our DFT code (106 atoms): 93 s on one H200.", "relaxations at each charge, in r²SCAN at the searches' cutoff, in our DFT code (106 atoms): 438 s on 4 vCPUs (AMD EPYC 9755).", "single points in r²SCAN, then r²SCAN+rVV10, then PBEsol, with the search for lower states, in our DFT code, 2 runs (105 to 106 atoms): 87 to 376 s each on 8 vCPUs (AMD EPYC, Intel Xeon).", "single points in HSE06, then DD-PBE0, with the search for lower states, in our DFT code (105 atoms): 15 s on one H200.", "relaxations of the film with the guest taken out, in r²SCAN at the searches' cutoff, in our DFT code (105 atoms): 717 s on 4 vCPUs (Intel Xeon).", "single points in r²SCAN, with the search for lower states, in our DFT code (105 atoms): 68 s on 8 vCPUs (AMD EPYC).", "single points in HSE06, then DD-PBE0, with the search for lower states, in our DFT code (106 atoms): 251 s on 16 vCPUs (Intel Xeon).", "the free atom in r²SCAN, in our DFT code (1 atoms): 119 s on 8 vCPUs (AMD EPYC).", "the free atom in r²SCAN+rVV10, in our DFT code (1 atoms): 150 s on 8 vCPUs (AMD EPYC).", "the free atom in PBEsol, in our DFT code (1 atoms): 238 s on 8 vCPUs (AMD EPYC).", "the free atom in HSE06, in our DFT code (1 atoms): 66 s on 8 vCPUs (AMD EPYC).", "the free atom in DD-PBE0, in our DFT code (1 atoms): 102 s on 8 vCPUs (AMD EPYC).", "the guest's own crystal, relaxed in r²SCAN, in our DFT code (1 atoms): 37 s on 8 vCPUs (AMD EPYC).", "the guest's own crystal, relaxed in r²SCAN+rVV10, in our DFT code (1 atoms): 22 s on 8 vCPUs (AMD EPYC).", "the guest's own crystal, relaxed in PBEsol, in our DFT code (1 atoms): 11 s on 8 vCPUs (AMD EPYC)."]}